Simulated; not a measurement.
{"formula": "Sc3AlO", "space_group": "Cmcm", "property": "surface energy and work function", "of": {"face": "(1 3 0)", "termination": "Al, with 3 Sc at 0.30 Å beneath it as cut"}, "method": {"name": "r²SCAN on a slab", "program": "dft", "known_error": "In our r²SCAN tests, work functions were 0.2 eV too low on average and up to 0.7 (37 faces of 16 crystals), and five elements' mean surface energies within 21% of measurement; compounds' are untested."}, "notes": ["The surface stress is rough: in our test on one face of a metal, it went from 0.8 to 1.9 N/m with the mesh and the thickness.", "The cut breaks 26.4 Sc–Sc (2.99 to 3.39 Å), 11.8 Sc–Al (2.92 to 3.38 Å), 5.9 Sc–O (2.23 Å) and 2.9 Al–Al (3.32 Å) bonds per nm², for the two new faces together.", "The slab is bare and stoichiometric. A learned potential (PET-OMat) chose its cut and starting positions, from which r²SCAN relaxed it. A reconstruction may have been missed, and no other thickness was tried."], "values": {"surface_energy_J_per_m2": 1.34, "work_function_eV": 3.22, "tensile_surface_stress_averaged_over_directions_N_per_m": 1.1, "outer_atoms_move_out_from_slab_middle_A": {"Al": -0.1}}, "structure": {"cell": {"a": 3.318, "b": 11.557, "c": 8.924}, "sites": [["Sc", "4c", 0, 0.0379, 0.25], ["Sc", "8f", 0, 0.3741, 0.0391], ["Al", "4c", 0, 0.7455, 0.25], ["O", "4a", 0, 0, 0]], "relaxed_in": "r²SCAN", "starting_structure": "a calculated one from the Alexandria database", "slab": {"atoms": 50, "thickness_A": 12.6, "surface_cell": {"a": 7.63, "b": 8.92, "gamma": 90.0}}}, "ground_state": {"method": "r²SCAN", "program": "dft", "energy_above_hull_meV_per_atom": 39, "magnetic_order": "none"}, "notes_on_the_results": {"notes": ["The remaining notes are on the crystal's structure and ground state.", "The crystal lies 39 meV per atom above another structure of this formula, one from OQMD in space group Pm-3m."]}, "run_times": {"this_property": ["The learned potential PET-OMat, first guess at the structure, which DFT may not use (10 atoms): 13 s on 4 vCPUs (AMD EPYC).", "The learned potential PET-OMat, screening and relaxations of candidate slabs, 3 runs (at most 112 atoms): from 54 s (1 face) to 5.5 min (14 faces) on 16 vCPUs (AMD EPYC), summing to 7.6 min.", "r²SCAN relaxation in a fixed cell, 3 runs (cell with vacuum, 5 steps): from 40 s (20 atoms, 66 k-points) to 73 s (60 atoms, 30 k-points) on 16 vCPUs (AMD EPYC), summing to 2.6 min.", "r²SCAN single point, 6 runs: from 19 s (10 atoms, 1,224 k-points) to 92 s (60 atoms, 63 k-points, cell with vacuum) on 16 vCPUs, summing to 4.7 min.", "Together these used 4.0 vCPU-hours.", "These runs were for 3 cuts of its faces together."]}}